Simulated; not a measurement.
{"formula": "RbCrPuO6", "space_group": "P2_1", "property": "band gap", "method": {"name": "HSE06, without phonons or spin–orbit coupling", "program": "dft", "known_error": "We have no test on such magnets, and in our tests on four magnetic dioxides of actinides HSE06 missed the measured gap by 0.3 eV on average."}, "notes": ["Spin–orbit coupling, which is left out, splits a partly filled f shell, and may change this gap markedly.", "Coordinates of k are in the reciprocal axes of the conventional cell.", "The remaining notes are on the crystal's structure and ground state.", "A partly filled 5f shell has several states in r²SCAN, and a calculation can end in one that is up to 0.1 eV per atom above the lowest, with another gap and another ranking of the magnetic orders. An order of the 5f electrons can distort a crystal far more here than it really does: in our tests it strained a cubic one by 3.5%.", "r²SCAN puts the filled 5f levels of plutonium too high and the empty ones too low, so the real gap may be much wider than r²SCAN's, as it was by 1.5 to 2 eV in our tests of three dioxides.", "r²SCAN can choose the wrong magnetic order, or give one to a crystal that really has none."], "caution": "The crystal's structure or ground state is in some doubt; see the notes after the results.", "values": {"band_gap_eV": 3.06, "gap_type": "direct", "valence_top_at": "Γ", "conduction_bottom_at": "Γ", "least_direct_gap_eV": 3.06, "band_gap_with_spin_orbit_eV": null}, "structure": {"cell": {"a": 6.463, "b": 11.687, "c": 9.001, "beta": 98.43}, "sites": [["Rb", "2a", 0.0188, 0, 0.3569], ["Rb", "2a", 0.0361, 0.557, 0.1546], ["Cr", "2a", 0.4654, 0.1049, 0.6275], ["Cr", "2a", 0.4863, 0.556, 0.8496], ["Pu", "2a", 0.4194, 0.3041, 0.9398], ["Pu", "2a", 0.4729, 0.8293, 0.6535], ["O", "2a", 0.1798, 0.291, 0.8124], ["O", "2a", 0.2538, 0.8197, 0.5096], ["O", "2a", 0.2904, 0.0188, 0.6822], ["O", "2a", 0.3024, 0.3377, 0.1983], ["O", "2a", 0.3156, 0.5045, 0.9511], ["O", "2a", 0.3257, 0.1252, 0.044], ["O", "2a", 0.3435, 0.8203, 0.9253], ["O", "2a", 0.3586, 0.1878, 0.4888], ["O", "2a", 0.3656, 0.5141, 0.4264], ["O", "2a", 0.3675, 0.6396, 0.7188], ["O", "2a", 0.4205, 0.9418, 0.2219], ["O", "2a", 0.4225, 0.6809, 0.229]], "relaxed_in": "r²SCAN", "starting_structure": "a calculated one from the Alexandria database"}, "ground_state": {"method": "r²SCAN", "program": "dft", "energy_above_hull_meV_per_atom": 21, "band_gap_eV": 1.22, "band_gap_with_spin_orbit_eV": 0.93, "magnetic_order": "ferrimagnetic", "kind_of_order_is_decided_in_this_method": false}, "notes_on_the_results": {"notes": ["Both edges belong to the spin of the positive moments.", "The valence bands are as high at the zone-boundary point k = (0, 0, 0.5), to within 0.01 eV.", "HSE06 with spin–orbit coupling isn't set up here for magnets. The change that the coupling makes in r²SCAN would leave a gap of 2.76 eV, but what it does to this partly filled shell there needn't hold in HSE06.", "The remaining notes are on the crystal's structure and ground state.", "The crystal's relaxation began in space group C2 with 9 atoms in the primitive cell, and didn't keep that symmetry.", "The ground state's moments on plutonium are the spins alone, without the orbital moments that spin–orbit coupling brings. The real moments on plutonium, and their order, may be quite different, or they may vanish.", "Its opposed Pu moments are equal, as in an antiferromagnet, and it counts as ferrimagnetic only because no symmetry relates their sites.", "Against the structure on which the magnetic orders were first compared, the lowest one's relaxation strains the crystal by up to 22.5% and shifts atoms by up to 1.42 Å.", "The ground state's band edges weren't searched for again with spin–orbit coupling, so its gap with that may be too wide."]}, "run_times": {"this_property": ["HSE06 single point with band energies, 2 runs (36 atoms, 12 k-points, bands at 7 k-points, spin-polarised): 18 to 32 min each on 32 vCPUs.", "PBEsol+U single point, 2 runs (36 atoms, 4 k-points, spin-polarised): 94 s to 2.4 min each on 4 vCPUs (Intel Xeon).", "PBEsol+U search for the lowest filling of the orbitals (36 atoms, 4 k-points, spin-polarised, light settings): 12 min on 4 vCPUs (Intel Xeon).", "Together these used 28 vCPU-hours."]}}